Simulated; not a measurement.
{"material": "amorphous Ga₂O₃ on InAlAs₂", "family": "amorphous insulators on silicon, germanium and other cubic channels", "design": {"channel": "InAlAs2", "host": "Ga", "guest": null, "share": 0.2, "nitrogen": 0}, "what": "one periodic stack of amorphous Ga₂O₃ and InAlAs₂(001), with two interfaces", "formula": "Al24Ga68In24As40O114", "method": "A stack is periodic, with two abrupt interfaces on InAlAs₂(001), and has no native oxide, interlayer, hydrogen or fixed charge. Both of the channel's faces end in Al and In. The insulator has just enough extra anions to take the electrons of the faces' cut bonds. The channel is an unstrained, ordered cell of eight atoms, and not a random alloy. The insulator was melted and quenched between the faces by the learned potential PET-MAD, with every mass set to 25 u, under restraints that keep the channel whole, its back bonds free of anions, the anions apart and the film unpolarised. Then r²SCAN relaxed it for up to about eight steps at one k-point, with the channel's inner planes held, and lined up the two sides by the potentials at their atoms. The insulator's edges are medians over 6 cells of the glass alone, which PET-MAD quenched and r²SCAN relaxed. They are from PBE0 with 1/ε∞ of exact exchange, in one snapshot of PET-MAD's zero-point and 300 K vibrations. The channel's edges are HSE06's at r²SCAN's lattice, with the valence edge raised as spin–orbit coupling raises r²SCAN's. The code is our DFT code, but for the channel's lattice and spin–orbit shift and the glass's ε∞, which are VASP's.", "check_against_measurements": {"summary": "This method failed its check, against internal photoemission from one group on 12 channels and photoemission from seven groups on silicon. Between channels, a change in the insulator's conduction edge over the channel's valence edge was 0.68 eV off (root mean square), where 0.5 was allowed and predicting no change gives 0.70. A change of insulator was 0.69 eV off for electrons, against 0.64, and 0.87 for holes, against 0.92. Without silica, both were about twice as far off as predicting no change. Against internal photoemission, the conduction edges of insulators other than silica lay 0.5 eV too low on silicon, on average, and 0.5 eV too high on germanium. Barriers for holes were 0.7 eV too high on average, and Al₂O₃'s and HfO₂'s on silicon 0.9 to 2.3 eV too high. Nine of the alloy channels weren't compared, SiGe among them. The channel's gap, which the barrier for electrons subtracts, is unchecked, as are the density, the permittivity and the bonds.", "properties": {}}, "caveats": ["The potential feels no long-range field, and it sets where the ions near the interface end up, and so the interface's dipole. Melting eight pairs again in r²SCAN moved their mean barriers by up to 0.7 eV, and the standard errors leave that out.", "A stack has a gap if r²SCAN gives it over 0.3 eV at its one k-point. The others are averaged in, and the mean is unsound if they are the majority.", "By our own rule, a cell is partly crystallised if its cations' strongest Bragg peak is over half a perfect crystal's. Glassy ones have 0.15 to 0.4 of it, and some lie between.", "The hybrid's gaps of these glasses can miss those of real films by about 2 eV either way. Silica's is 9.9 eV against a measured 8.9 (Afanas'ev and Stesmans, 2000)."], "this_stack": {"electron_barrier_ev": -0.199, "hole_barrier_ev": 3.523, "r2scan_gap_at_one_k_point_ev": 1.115}, "mean_of_all_stacks": {"electron_barrier_ev": -0.553, "hole_barrier_ev": 3.878, "percent_with_a_gap": 100.0}, "partly_crystallised": false, "strongest_bragg_peak_of_the_cations": 0.215, "mean_atom_of_the_channel_faces": {"bonds_to_insulator_anions": 2.125, "bonds_to_insulator_cations": 0.312, "bonds_along_the_face": 0.0, "share_with_under_four_bonds": 0.0}, "largest_force_left_ev_angstrom": 0.086, "quench_ps": 15.0, "structure_from_learned_potential": {"lattice_angstrom": [[11.771, 0.0, 0.0], [0.0, 11.771, 0.0], [0.0, 0.0, 33.261]], "sites_fractional": [["Al", 0.0134, 0.0994, 0.4636], ["In", 0.2447, 0.2815, 0.4329], ["Al", 0.0226, 0.5216, 0.4373], ["In", 0.219, 0.7396, 0.4339], ["Al", 0.4918, 0.0343, 0.4476], ["In", 0.7021, 0.2365, 0.4398], ["Al", 0.5366, 0.5278, 0.446], ["In", 0.7499, 0.7495, 0.4452], ["As", 0.107, 0.3885, 0.3887], ["As", 0.3827, 0.1389, 0.3961], ["As", 0.0962, 0.8879, 0.3986], ["As", 0.3955, 0.6336, 0.4034], ["As", 0.6011, 0.384, 0.3952], ["As", 0.8847, 0.139, 0.4043], ["As", 0.607, 0.8835, 0.4053], ["As", 0.8885, 0.6342, 0.3965], ["Al", 0.9946, 0.2472, 0.3528], ["In", 0.2471, 0.9978, 0.3557], ["Al", 0.0042, 0.7555, 0.353], ["In", 0.2626, 0.5104, 0.3532], ["Al", 0.4995, 0.2531, 0.3519], ["In", 0.7526, 0.9996, 0.3583], ["Al", 0.5051, 0.7562, 0.3558], ["In", 0.7536, 0.5017, 0.3549], ["As", 0.1142, 0.125, 0.3097], ["As", 0.3858, 0.375, 0.3097], ["As", 0.1142, 0.625, 0.3097], ["As", 0.3858, 0.875, 0.3097], ["As", 0.6142, 0.125, 0.3097], ["As", 0.8858, 0.375, 0.3097], ["As", 0.6142, 0.625, 0.3097], ["As", 0.8858, 0.875, 0.3097], ["Al", 0.0, 0.0, 0.2654], ["In", 0.25, 0.25, 0.2654], ["Al", 0.0, 0.5, 0.2654], ["In", 0.25, 0.75, 0.2654], ["Al", 0.5, 0.0, 0.2654], ["In", 0.75, 0.25, 0.2654], ["Al", 0.5, 0.5, 0.2654], ["In", 0.75, 0.75, 0.2654], ["As", 0.1142, 0.375, 0.2212], ["As", 0.3858, 0.125, 0.2212], ["As", 0.1142, 0.875, 0.2212], ["As", 0.3858, 0.625, 0.2212], ["As", 0.6142, 0.375, 0.2212], ["As", 0.8858, 0.125, 0.2212], ["As", 0.6142, 0.875, 0.2212], ["As", 0.8858, 0.625, 0.2212], ["Al", 0.0, 0.25, 0.1769], ["In", 0.25, 0.0, 0.1769], ["Al", 0.0, 0.75, 0.1769], ["In", 0.25, 0.5, 0.1769], ["Al", 0.5, 0.25, 0.1769], ["In", 0.75, 0.0, 0.1769], ["Al", 0.5, 0.75, 0.1769], ["In", 0.75, 0.5, 0.1769], ["As", 0.1142, 0.125, 0.1327], ["As", 0.3858, 0.375, 0.1327], ["As", 0.1142, 0.625, 0.1327], ["As", 0.3858, 0.875, 0.1327], ["As", 0.6142, 0.125, 0.1327], ["As", 0.8858, 0.375, 0.1327], ["As", 0.6142, 0.625, 0.1327], ["As", 0.8858, 0.875, 0.1327], ["Al", 0.0149, 0.9903, 0.0901], ["In", 0.2563, 0.2403, 0.0839], ["Al", 0.0058, 0.4963, 0.0887], ["In", 0.2536, 0.7469, 0.0867], ["Al", 0.5065, 0.9965, 0.0851], ["In", 0.7546, 0.2421, 0.0869], ["Al", 0.5081, 0.4941, 0.0889], ["In", 0.7564, 0.7377, 0.0856], ["As", 0.1131, 0.3727, 0.0421], ["As", 0.3937, 0.1144, 0.0352], ["As", 0.1127, 0.8652, 0.0437], ["As", 0.3999, 0.6197, 0.0469], ["As", 0.6179, 0.3692, 0.0422], ["As", 0.9007, 0.1104, 0.047], ["As", 0.6181, 0.8637, 0.0395], ["As", 0.8962, 0.607, 0.041], ["Al", 0.9875, 0.2491, 0.999], ["In", 0.2618, 0.9612, 0.9959], ["Al", 0.0181, 0.7076, 0.9898], ["In", 0.2601, 0.5009, 0.0033], ["Al", 0.4999, 0.2621, 0.992], ["In", 0.8101, 0.9401, 0.0076], ["Al", 0.4857, 0.7459, 0.9932], ["In", 0.7724, 0.4669, 0.9961], ["O", 0.7578, 0.1821, 0.8997], ["O", 0.0735, 0.8712, 0.6276], ["Ga", 0.9153, 0.0869, 0.5412], ["O", 0.1652, 0.5435, 0.8795], ["Ga", 0.1223, 0.9071, 0.8963], ["Ga", 0.0392, 0.1609, 0.6323], ["O", 0.6855, 0.0645, 0.637], ["O", 0.9954, 0.5378, 0.7564], ["Ga", 0.4781, 0.1203, 0.5535], ["O", 0.3773, 0.0284, 0.5841], ["Ga", 0.8078, 0.6164, 0.8308], ["O", 0.91, 0.1887, 0.67], ["O", 0.2337, 0.1897, 0.8843], ["Ga", 0.7611, 0.2591, 0.815], ["O", 0.0427, 0.3187, 0.8821], ["O", 0.7947, 0.6305, 0.7064], ["O", 0.3584, 0.499, 0.6698], ["Ga", 0.2717, 0.2416, 0.7646], ["Ga", 0.2832, 0.5323, 0.8448], ["Ga", 0.2638, 0.706, 0.9496], ["Ga", 0.1934, 0.5019, 0.5015], ["Ga", 0.8907, 0.3447, 0.6545], ["O", 0.1447, 0.5888, 0.4579], ["O", 0.5986, 0.7255, 0.7605], ["O", 0.3376, 0.4113, 0.8786], ["Ga", 0.944, 0.4109, 0.8576], ["Ga", 0.0208, 0.4033, 0.5772], ["O", 0.286, 0.9044, 0.7649], ["Ga", 0.9533, 0.5675, 0.7043], ["O", 0.1777, 0.8075, 0.492], ["O", 0.2105, 0.9468, 0.8499], ["O", 0.4361, 0.7938, 0.5179], ["O", 0.1603, 0.6594, 0.989], ["O", 0.8528, 0.2915, 0.9787], ["Ga", 0.5716, 0.6879, 0.6172], ["Ga", 0.694, 0.4961, 0.5054], ["Ga", 0.6399, 0.4431, 0.8635], ["Ga", 0.0195, 0.2053, 0.7995], ["Ga", 0.5672, 0.8413, 0.7283], ["O", 0.0016, 0.063, 0.5898], ["O", 0.9656, 0.6895, 0.6664], ["Ga", 0.7731, 0.9754, 0.6771], ["Ga", 0.879, 0.0971, 0.8785], ["Ga", 0.4794, 0.4745, 0.5476], ["O", 0.9301, 0.9346, 0.7047], ["O", 0.8921, 0.1709, 0.8295], ["Ga", 0.4564, 0.5873, 0.6997], ["O", 0.3212, 0.1268, 0.7288], ["O", 0.2365, 0.523, 0.7441], ["Ga", 0.7044, 0.9308, 0.9106], ["Ga", 0.7211, 0.3064, 0.5746], ["O", 0.4874, 0.6133, 0.5779], ["Ga", 0.2071, 0.7957, 0.6165], ["Ga", 0.7788, 0.7347, 0.6648], ["O", 0.3912, 0.0995, 0.8091], ["O", 0.5362, 0.3168, 0.657], ["Ga", 0.2229, 0.0775, 0.5849], ["O", 0.9868, 0.3629, 0.7997], ["O", 0.7309, 0.6589, 0.6159], ["O", 0.9007, 0.759, 0.4823], ["O", 0.6435, 0.4365, 0.558], ["O", 0.8101, 0.9594, 0.8689], ["O", 0.39, 0.3799, 0.5799], ["Ga", 0.761, 0.182, 0.9562], ["O", 0.6842, 0.5949, 0.8638], ["Ga", 0.4819, 0.4497, 0.7828], ["Ga", 0.4329, 0.94, 0.6288], ["O", 0.8391, 0.8713, 0.6384], ["O", 0.1515, 0.7973, 0.7089], ["O", 0.8238, 0.9603, 0.5614], ["Ga", 0.6911, 0.0366, 0.7738], ["O", 0.2063, 0.4095, 0.8174], ["O", 0.7766, 0.0219, 0.953], ["Ga", 0.4038, 0.0094, 0.7588], ["O", 0.7865, 0.172, 0.5599], ["O", 0.7558, 0.3613, 0.4836], ["O", 0.0889, 0.5004, 0.6761], ["O", 0.7391, 0.7789, 0.9158], ["Ga", 0.0255, 0.8389, 0.5039], ["Ga", 0.2991, 0.8822, 0.5182], ["O", 0.0012, 0.4404, 0.4793], ["O", 0.3748, 0.9903, 0.4794], ["O", 0.1504, 0.4395, 0.5516], ["O", 0.3738, 0.196, 0.5226], ["O", 0.5524, 0.6695, 0.6696], ["Ga", 0.683, 0.6085, 0.7458], ["O", 0.9848, 0.9893, 0.4984], ["O", 0.0205, 0.3146, 0.6232], ["O", 0.3293, 0.5627, 0.9479], ["O", 0.28, 0.8069, 0.5682], ["O", 0.9677, 0.7911, 0.5559], ["O", 0.165, 0.3252, 0.7358], ["O", 0.4098, 0.3073, 0.7798], ["O", 0.7967, 0.585, 0.5376], ["Ga", 0.1302, 0.1332, 0.9229], ["Ga", 0.8903, 0.8688, 0.8316], ["O", 0.2818, 0.3016, 0.6625], ["Ga", 0.4048, 0.376, 0.638], ["Ga", 0.1927, 0.3453, 0.8711], ["Ga", 0.6564, 0.619, 0.9219], ["O", 0.8002, 0.2874, 0.7604], ["Ga", 0.2687, 0.1011, 0.4973], ["O", 0.3738, 0.7, 0.7262], ["Ga", 0.0295, 0.8347, 0.6803], ["Ga", 0.8745, 0.4282, 0.7616], ["O", 0.1965, 0.6444, 0.6127], ["O", 0.0231, 0.052, 0.8926], ["O", 0.6668, 0.5937, 0.4596], ["O", 0.5708, 0.9953, 0.9013], ["Ga", 0.0618, 0.6526, 0.8888], ["Ga", 0.1833, 0.8573, 0.8034], ["O", 0.1721, 0.1728, 0.8028], ["Ga", 0.8286, 0.74, 0.5325], ["O", 0.3146, 0.8582, 0.6496], ["O", 0.8226, 0.9686, 0.7878], ["Ga", 0.8619, 0.1837, 0.7238], ["O", 0.7874, 0.3758, 0.851], ["O", 0.1942, 0.9923, 0.9376], ["O", 0.5566, 0.6827, 0.9557], ["O", 0.527, 0.4674, 0.4945], ["O", 0.3956, 0.5648, 0.8071], ["Ga", 0.4988, 0.2241, 0.8193], ["O", 0.9491, 0.1931, 0.4993], ["O", 0.0308, 0.9022, 0.7983], ["O", 0.7726, 0.3883, 0.6209], ["O", 0.1833, 0.0929, 0.6415], ["O", 0.2042, 0.0038, 0.5348], ["Ga", 0.3056, 0.1507, 0.6743], ["O", 0.5862, 0.007, 0.5459], ["O", 0.958, 0.5339, 0.602], ["O", 0.7731, 0.5365, 0.9417], ["O", 0.3588, 0.8124, 0.9754], ["O", 0.6452, 0.1581, 0.8058], ["Ga", 0.9529, 0.9712, 0.7575], ["Ga", 0.3011, 0.8351, 0.7088], ["Ga", 0.8885, 0.7709, 0.926], ["O", 0.8339, 0.7475, 0.8078], ["O", 0.4423, 0.0859, 0.6542], ["O", 0.5603, 0.4749, 0.9094], ["O", 0.1589, 0.1372, 0.4606], ["Ga", 0.799, 0.5288, 0.5908], ["O", 0.5084, 0.2399, 0.8734], ["Ga", 0.2996, 0.6452, 0.77], ["Ga", 0.7056, 0.0494, 0.5808], ["Ga", 0.5684, 0.1753, 0.6417], ["O", 0.3297, 0.5609, 0.5232], ["O", 0.4009, 0.3503, 0.9695], ["Ga", 0.1201, 0.4467, 0.7727], ["O", 0.7674, 0.5264, 0.7837], ["O", 0.5378, 0.8394, 0.601], ["O", 0.2113, 0.7048, 0.8091], ["O", 0.6017, 0.2037, 0.9579], ["O", 0.5853, 0.3804, 0.8164], ["Ga", 0.2231, 0.4339, 0.6954], ["O", 0.9855, 0.6536, 0.9386], ["Ga", 0.3628, 0.6832, 0.5531], ["O", 0.2591, 0.3612, 0.4893], ["O", 0.1832, 0.7617, 0.9068], ["Ga", 0.5655, 0.8511, 0.5426], ["O", 0.8834, 0.4187, 0.7022], ["O", 0.177, 0.2167, 0.5688], ["Ga", 0.941, 0.9028, 0.5966], ["Ga", 0.2707, 0.3201, 0.5461], ["O", 0.8833, 0.3721, 0.5536], ["O", 0.5479, 0.5081, 0.7366], ["O", 0.5958, 0.1214, 0.4657], ["O", 0.9863, 0.8108, 0.8795], ["Ga", 0.903, 0.3421, 0.5002], ["Ga", 0.5886, 0.1459, 0.9032], ["Ga", 0.4154, 0.444, 0.9257], ["O", 0.5813, 0.2027, 0.5848], ["O", 0.5582, 0.9658, 0.7662], ["Ga", 0.0678, 0.5987, 0.6338], ["O", 0.9251, 0.8299, 0.9765], ["O", 0.4388, 0.9159, 0.7082], ["O", 0.9414, 0.5662, 0.857], ["O", 0.9865, 0.1277, 0.7517], ["O", 0.6859, 0.8506, 0.6906], ["Ga", 0.2617, 0.0927, 0.8414], ["O", 0.6865, 0.7877, 0.518], ["O", 0.0875, 0.2067, 0.966], ["O", 0.7436, 0.0806, 0.7199]]}, "structure_after_r2scan": {"lattice_angstrom": [[11.771, 0.0, 0.0], [0.0, 11.771, 0.0], [0.0, 0.0, 33.261]], "sites_fractional": [["Al", 0.0065, 0.107, 0.4658], ["In", 0.2433, 0.2814, 0.4355], ["Al", 0.023, 0.5193, 0.4385], ["In", 0.2128, 0.7418, 0.4347], ["Al", 0.4887, 0.0346, 0.4494], ["In", 0.6958, 0.2397, 0.4421], ["Al", 0.5311, 0.534, 0.4476], ["In", 0.7525, 0.7441, 0.4388], ["As", 0.1083, 0.3877, 0.3903], ["As", 0.3796, 0.1387, 0.3977], ["As", 0.0913, 0.8886, 0.3985], ["As", 0.3915, 0.639, 0.4045], ["As", 0.5958, 0.3867, 0.397], ["As", 0.8801, 0.1444, 0.4059], ["As", 0.6058, 0.8844, 0.4057], ["As", 0.8919, 0.6281, 0.3954], ["Al", 0.9939, 0.2478, 0.3534], ["In", 0.245, 0.9963, 0.3557], ["Al", 0.0048, 0.755, 0.3522], ["In", 0.2628, 0.5112, 0.3536], ["Al", 0.4981, 0.2531, 0.3526], ["In", 0.7528, 0.001, 0.3586], ["Al", 0.5042, 0.757, 0.3557], ["In", 0.75, 0.4975, 0.3545], ["As", 0.1142, 0.125, 0.3097], ["As", 0.3858, 0.375, 0.3097], ["As", 0.1142, 0.625, 0.3097], ["As", 0.3858, 0.875, 0.3097], ["As", 0.6142, 0.125, 0.3097], ["As", 0.8858, 0.375, 0.3097], ["As", 0.6142, 0.625, 0.3097], ["As", 0.8858, 0.875, 0.3097], ["Al", 0.0, 0.0, 0.2654], ["In", 0.25, 0.25, 0.2654], ["Al", 0.0, 0.5, 0.2654], ["In", 0.25, 0.75, 0.2654], ["Al", 0.5, 0.0, 0.2654], ["In", 0.75, 0.25, 0.2654], ["Al", 0.5, 0.5, 0.2654], ["In", 0.75, 0.75, 0.2654], ["As", 0.1142, 0.375, 0.2212], ["As", 0.3858, 0.125, 0.2212], ["As", 0.1142, 0.875, 0.2212], ["As", 0.3858, 0.625, 0.2212], ["As", 0.6142, 0.375, 0.2212], ["As", 0.8858, 0.125, 0.2212], ["As", 0.6142, 0.875, 0.2212], ["As", 0.8858, 0.625, 0.2212], ["Al", 0.0, 0.25, 0.1769], ["In", 0.25, 0.0, 0.1769], ["Al", 0.0, 0.75, 0.1769], ["In", 0.25, 0.5, 0.1769], ["Al", 0.5, 0.25, 0.1769], ["In", 0.75, 0.0, 0.1769], ["Al", 0.5, 0.75, 0.1769], ["In", 0.75, 0.5, 0.1769], ["As", 0.1142, 0.125, 0.1327], ["As", 0.3858, 0.375, 0.1327], ["As", 0.1142, 0.625, 0.1327], ["As", 0.3858, 0.875, 0.1327], ["As", 0.6142, 0.125, 0.1327], ["As", 0.8858, 0.375, 0.1327], ["As", 0.6142, 0.625, 0.1327], ["As", 0.8858, 0.875, 0.1327], ["Al", 0.0118, 0.9922, 0.0901], ["In", 0.2537, 0.2419, 0.0848], ["Al", 0.0028, 0.4982, 0.089], ["In", 0.2512, 0.7487, 0.0876], ["Al", 0.5043, 0.9975, 0.0856], ["In", 0.7509, 0.2454, 0.0879], ["Al", 0.506, 0.4958, 0.089], ["In", 0.7522, 0.7409, 0.0864], ["As", 0.1082, 0.372, 0.0434], ["As", 0.3883, 0.1148, 0.0363], ["As", 0.1078, 0.8643, 0.0439], ["As", 0.3948, 0.6208, 0.0473], ["As", 0.6137, 0.37, 0.0429], ["As", 0.8939, 0.1123, 0.0481], ["As", 0.6123, 0.8639, 0.0399], ["As", 0.8897, 0.6093, 0.042], ["Al", 0.9812, 0.2497, 0.0011], ["In", 0.2568, 0.9618, 0.997], ["Al", 0.0106, 0.7088, 0.9912], ["In", 0.2514, 0.5021, 0.0051], ["Al", 0.4923, 0.2634, 0.9947], ["In", 0.8044, 0.9411, 0.0094], ["Al", 0.477, 0.7475, 0.9944], ["In", 0.7673, 0.469, 0.9974], ["O", 0.7483, 0.1836, 0.9022], ["O", 0.0533, 0.8755, 0.6292], ["Ga", 0.9019, 0.0949, 0.5416], ["O", 0.1464, 0.5407, 0.8773], ["Ga", 0.1135, 0.9037, 0.8964], ["Ga", 0.0629, 0.1852, 0.6183], ["O", 0.6656, 0.0704, 0.6388], ["O", 0.973, 0.5431, 0.7608], ["Ga", 0.4724, 0.1254, 0.5566], ["O", 0.3846, 0.0274, 0.5898], ["Ga", 0.7904, 0.6209, 0.8326], ["O", 0.864, 0.1998, 0.6731], ["O", 0.2136, 0.1923, 0.8866], ["Ga", 0.746, 0.2538, 0.8188], ["O", 0.0203, 0.3227, 0.8858], ["O", 0.7765, 0.6398, 0.7098], ["O", 0.3379, 0.5036, 0.6739], ["Ga", 0.2498, 0.2544, 0.7685], ["Ga", 0.2709, 0.5216, 0.8465], ["Ga", 0.2548, 0.7059, 0.9507], ["Ga", 0.1834, 0.5029, 0.5042], ["Ga", 0.8714, 0.347, 0.6578], ["O", 0.1415, 0.5909, 0.4603], ["O", 0.5807, 0.7367, 0.7624], ["O", 0.3193, 0.4056, 0.8816], ["Ga", 0.9225, 0.4138, 0.8604], ["Ga", 0.0041, 0.4217, 0.5802], ["O", 0.278, 0.9155, 0.7641], ["Ga", 0.9305, 0.5749, 0.7088], ["O", 0.1617, 0.8166, 0.4917], ["O", 0.1929, 0.9496, 0.8488], ["O", 0.4219, 0.8004, 0.5245], ["O", 0.1519, 0.6592, 0.9902], ["O", 0.8467, 0.2925, 0.9806], ["Ga", 0.5597, 0.6927, 0.6209], ["Ga", 0.6845, 0.5043, 0.5074], ["Ga", 0.6239, 0.4449, 0.8661], ["Ga", 0.9997, 0.2088, 0.8003], ["Ga", 0.5533, 0.8436, 0.7262], ["O", 0.988, 0.0733, 0.5895], ["O", 0.9486, 0.7013, 0.6719], ["Ga", 0.7581, 0.9875, 0.6778], ["Ga", 0.8684, 0.0972, 0.8817], ["Ga", 0.4672, 0.4804, 0.5499], ["O", 0.9079, 0.944, 0.706], ["O", 0.878, 0.1701, 0.8324], ["Ga", 0.4348, 0.5962, 0.702], ["O", 0.3049, 0.1382, 0.7331], ["O", 0.214, 0.5272, 0.7477], ["Ga", 0.6942, 0.931, 0.9133], ["Ga", 0.7112, 0.3167, 0.5766], ["O", 0.4704, 0.6142, 0.5838], ["Ga", 0.1875, 0.8024, 0.6175], ["Ga", 0.7717, 0.7452, 0.6671], ["O", 0.3751, 0.1089, 0.8152], ["O", 0.5174, 0.3271, 0.6602], ["Ga", 0.2368, 0.0723, 0.589], ["O", 0.9662, 0.3659, 0.8024], ["O", 0.7174, 0.6636, 0.6209], ["O", 0.8767, 0.7732, 0.4843], ["O", 0.6311, 0.4454, 0.5602], ["O", 0.7991, 0.9603, 0.8714], ["O", 0.3764, 0.3848, 0.583], ["Ga", 0.7537, 0.1832, 0.9588], ["O", 0.6674, 0.5976, 0.8656], ["Ga", 0.4619, 0.4565, 0.7845], ["Ga", 0.4268, 0.9421, 0.6411], ["O", 0.8237, 0.8823, 0.6386], ["O", 0.1306, 0.8235, 0.7151], ["O", 0.8114, 0.9703, 0.5618], ["Ga", 0.6647, 0.0399, 0.7748], ["O", 0.1895, 0.4005, 0.8188], ["O", 0.7692, 0.0229, 0.9549], ["Ga", 0.3835, 0.0291, 0.7657], ["O", 0.7743, 0.1815, 0.5623], ["O", 0.7462, 0.3683, 0.4861], ["O", 0.0658, 0.5071, 0.6807], ["O", 0.7298, 0.7797, 0.9185], ["Ga", 0.0089, 0.8447, 0.5044], ["Ga", 0.2832, 0.8804, 0.5201], ["O", 0.9969, 0.4466, 0.4823], ["O", 0.3705, 0.9907, 0.4813], ["O", 0.1381, 0.4402, 0.5548], ["O", 0.3603, 0.1966, 0.5281], ["O", 0.536, 0.6747, 0.6735], ["Ga", 0.6629, 0.617, 0.7479], ["O", 0.9765, 0.9969, 0.5001], ["O", 0.005, 0.3265, 0.6259], ["O", 0.3152, 0.5608, 0.9481], ["O", 0.2487, 0.7972, 0.5678], ["O", 0.9532, 0.7994, 0.5567], ["O", 0.1421, 0.331, 0.7385], ["O", 0.3907, 0.3137, 0.7826], ["O", 0.7915, 0.5886, 0.5395], ["Ga", 0.1183, 0.1275, 0.9262], ["Ga", 0.8745, 0.874, 0.8325], ["O", 0.2602, 0.3089, 0.665], ["Ga", 0.3857, 0.3842, 0.6408], ["Ga", 0.1694, 0.3467, 0.8744], ["Ga", 0.6452, 0.6209, 0.9234], ["O", 0.7746, 0.294, 0.765], ["Ga", 0.2664, 0.0999, 0.4985], ["O", 0.3477, 0.707, 0.7277], ["Ga", 0.0136, 0.8502, 0.6826], ["Ga", 0.8508, 0.4332, 0.7643], ["O", 0.1852, 0.6517, 0.6243], ["O", 0.0106, 0.0496, 0.8959], ["O", 0.6604, 0.6016, 0.4616], ["O", 0.5611, 0.9976, 0.9047], ["Ga", 0.0497, 0.654, 0.8893], ["Ga", 0.1612, 0.8707, 0.7996], ["O", 0.1515, 0.1719, 0.8038], ["Ga", 0.8109, 0.7474, 0.5348], ["O", 0.2831, 0.8793, 0.6503], ["O", 0.7957, 0.9715, 0.7898], ["Ga", 0.829, 0.1959, 0.7257], ["O", 0.7674, 0.3749, 0.8533], ["O", 0.1867, 0.9882, 0.9379], ["O", 0.5437, 0.6861, 0.9556], ["O", 0.5176, 0.4773, 0.4966], ["O", 0.3726, 0.5707, 0.8088], ["Ga", 0.4824, 0.2358, 0.8236], ["O", 0.9408, 0.2016, 0.5011], ["O", 0.0087, 0.9172, 0.7985], ["O", 0.7608, 0.4004, 0.6226], ["O", 0.1778, 0.096, 0.6429], ["O", 0.2044, 0.0088, 0.539], ["Ga", 0.2906, 0.1594, 0.678], ["O", 0.5792, 0.0136, 0.5483], ["O", 0.9435, 0.5502, 0.6048], ["O", 0.7612, 0.5364, 0.9425], ["O", 0.3495, 0.8126, 0.9764], ["O", 0.624, 0.1598, 0.8091], ["Ga", 0.9239, 0.9832, 0.7586], ["Ga", 0.2838, 0.8449, 0.7084], ["Ga", 0.8802, 0.772, 0.9276], ["O", 0.8191, 0.7514, 0.8097], ["O", 0.4285, 0.1, 0.6599], ["O", 0.5461, 0.4765, 0.9119], ["O", 0.1533, 0.1408, 0.4642], ["Ga", 0.7834, 0.5402, 0.5932], ["O", 0.5027, 0.2468, 0.8775], ["Ga", 0.2748, 0.653, 0.7718], ["Ga", 0.6963, 0.0584, 0.5833], ["Ga", 0.5527, 0.1866, 0.6439], ["O", 0.3189, 0.5621, 0.5272], ["O", 0.3918, 0.351, 0.9724], ["Ga", 0.0968, 0.4508, 0.7759], ["O", 0.7448, 0.533, 0.786], ["O", 0.5185, 0.843, 0.6083], ["O", 0.1827, 0.7203, 0.8072], ["O", 0.5948, 0.2042, 0.961], ["O", 0.5605, 0.3886, 0.8196], ["Ga", 0.2009, 0.4398, 0.6984], ["O", 0.9767, 0.6539, 0.9398], ["Ga", 0.3514, 0.6855, 0.557], ["O", 0.2487, 0.3613, 0.4934], ["O", 0.1739, 0.7589, 0.9073], ["Ga", 0.5467, 0.8607, 0.5514], ["O", 0.8619, 0.4269, 0.7055], ["O", 0.1763, 0.2157, 0.5777], ["Ga", 0.9267, 0.9132, 0.597], ["Ga", 0.259, 0.3233, 0.5495], ["O", 0.8737, 0.3779, 0.5556], ["O", 0.5262, 0.5187, 0.7395], ["O", 0.5894, 0.1242, 0.4687], ["O", 0.976, 0.8104, 0.8802], ["Ga", 0.8938, 0.3507, 0.5021], ["Ga", 0.5804, 0.148, 0.9065], ["Ga", 0.4026, 0.4418, 0.9278], ["O", 0.5697, 0.2145, 0.5875], ["O", 0.5297, 0.974, 0.7631], ["Ga", 0.0493, 0.6093, 0.6395], ["O", 0.9184, 0.8312, 0.9778], ["O", 0.4345, 0.9023, 0.6977], ["O", 0.9222, 0.5685, 0.8591], ["O", 0.9565, 0.1383, 0.7531], ["O", 0.6784, 0.8577, 0.6926], ["Ga", 0.2391, 0.0974, 0.8438], ["O", 0.6621, 0.7749, 0.5367], ["O", 0.0833, 0.2062, 0.9688], ["O", 0.7179, 0.0842, 0.7229]]}, "definitions": "The barrier for holes is the channel's valence edge less the insulator's, and that for electrons is the insulator's conduction edge less the channel's. By our own rule, the glass's valence edge passes over one filled level for every 20 anions, which in oxides usually puts it 0.2 to 0.7 eV under the highest, and with nitrogen can put it further. Its conduction edge passes over up to as many empty levels that are spread over fewer than ten atoms.", "run_times": ["r²SCAN and HSE06 on the channel's crystal in our DFT code (8 atoms): 322 s on 16 vCPUs (Intel Xeon).", "melt, quench and vibrations of the glass with PET-MAD, 6 runs (125 atoms): 2,142 to 2,286 s each on 4 vCPUs (AMD EPYC).", "r²SCAN relaxation of the glass in our DFT code, 6 runs (125 atoms): 135 to 645 s each on 16 vCPUs (AMD EPYC, Intel Xeon).", "levels of the glass in our DFT code, once with HSE06 and twice with dielectric-dependent PBE0, 6 runs (125 atoms): 434 to 827 s each on 16 vCPUs (AMD EPYC).", "melt and quench of the insulator on the channel with PET-MAD, 10 runs (270 atoms): 627 to 1,713 s each on 16 vCPUs (AMD EPYC, Intel Xeon).", "r²SCAN relaxation of the stack in our DFT code, 10 runs (270 atoms): 322 to 541 s each on 16 vCPUs (AMD EPYC, Intel Xeon)."]}